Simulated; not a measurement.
{"formula": "K2MnI5", "space_group": "I4mm", "property": "magnetocrystalline anisotropy and orbital moments", "method": {"name": "r²SCAN with spin–orbit coupling, by second variation with a local stand-in for r²SCAN's exchange–correlation kernel in the spins' response", "program": "dft", "known_error": "On 20 ferromagnetic metals in our tests, given their measured structures and orders, it had the measured easy direction for 15 and the anisotropy constant within a factor of two for 10, but another order can reverse its sign."}, "notes": ["The finest k-mesh has 1,000 points, with 183 empty bands and a smearing of 0.1 eV.", "An element's sites are numbered as they come in the structure.", "The remaining notes are on the crystal's structure and ground state.", "r²SCAN+U+rVV10 can choose the wrong magnetic order, or give one to a crystal that really has none."], "caution": "The crystal's structure or ground state is in some doubt; see the notes after the results.", "values": {"anisotropy_constant_MJ_per_m3": null}, "structure": {"cell": {"a": 8.542, "c": 9.141}, "sites": [["K", "4b", 0, 0.5, 0], ["Mn", "2a", 0, 0, 0.2027], ["I", "2a", 0, 0, 0.9069], ["I", "8c", 0.224, 0.224, 0.2535]], "relaxed_in": "r²SCAN+U+rVV10 (U = 1.7 eV on Mn)", "starting_structure": "a calculated one from the Alexandria database"}, "ground_state": {"method": "r²SCAN+U+rVV10", "program": "dft", "energy_above_hull_meV_per_atom": 105, "magnetic_order": "ferromagnetic"}, "notes_on_the_results": {"notes": ["None of the figures below is given as a value, since r²SCAN opens a gap that the crystal lacks in its ground state.", "Spin–orbit coupling is added to the collinear state by second variation. In r²SCAN the spin moments within atomic spheres are Mn 4.10, I1 −0.06, I2 −0.05 μB. This calculation leaves out the U, so its moments and gap differ from the ground state's. The net spin moment gives μ₀M = 0.14 T. Without spin–orbit coupling, and on a rough k-mesh, the gap is about 0.2 eV, though the ground state's bands touch or overlap between its points.", "The easy axis comes out as c. Spins at right angles to it, along a, cost 1.59 meV per magnetic atom more, so K = 0.76 MJ/m³, to within about 0.10 from the k-points and their smearing.", "Orbital moments within atomic spheres, in second variation, with the spins along c and then along a, and positive where parallel to the atom's spin: Mn 0.042 and 0.049; I1 0.041 and 0.016; I2 0.010 and 0.011 μB.", "The remaining notes are on the crystal's structure and ground state.", "The Mn ions lie on a symmetry axis and, by a rough count from the net moment, may have their d level partly filled, and no run started from a Jahn–Teller distortion that alternates from ion to ion. So r²SCAN+U+rVV10 could have missed a gap that needs such a distortion, or an order of the orbitals or charges.", "The crystal comes out as a metal with its U, which suits insulators: a U favours moments, and an order of charges or orbitals that would open a gap can be missed."]}, "run_times": {"this_property": ["r²SCAN single point with force-theorem magnetic anisotropy (8 atoms, 5×5×5 k-mesh, spin-polarised): 1.7 min on 4 vCPUs (AMD EPYC).", "r²SCAN single point with force-theorem magnetic anisotropy (8 atoms, 5×5×5 k-mesh, 10×10×10 k-mesh for the non-self-consistent bands, spin-polarised): 2.2 min on 16 vCPUs (AMD EPYC).", "pymatgen, Ewald sums of magnetic dipoles: 2 s on 4 vCPUs (AMD EPYC).", "Together these used 43 vCPU-minutes."]}}